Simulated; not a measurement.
{"formula": "Li3Ca2MoO6", "space_group": "C2/m", "property": "effective masses", "method": {"name": "r²SCAN+U without spin–orbit coupling or phonons, as the bare bands' conductivity masses, averaged over each edge's carriers at 300 K", "program": "The DFT code and BoltzTraP2 26.3.1"}, "notes": ["A carrier's mass is the harmonic mean over directions.", "The distance to the next band is the least at one k-point, among the states within 0.1 eV of the edge.", "The masses are averaged over magnetic domains.", "The moments are held in their order, which a real crystal may have lost at 300 K. Another order, even of nearly the same energy, can halve or double a heavy mass.", "Values are capped at 50 mₑ. A heavier mass is only rough, and the interpolation's noise can make it far too light.", "These masses can depend strongly on the U, and with the same U two codes differed by a quarter in one of our tests. Real carriers in such a crystal may hop as small polarons, which are left out.", "The remaining notes are on the crystal's structure and ground state.", "The gap in r²SCAN+U may be too narrow, but a U on Mo or W can also open a gap in a crystal that is really a metal.", "r²SCAN+U can choose the wrong magnetic order, or give one to a crystal that really has none.", "A U can give moments to a compound with one d electron that really has none, as it does the metal SrVO₃, and VO₂, whose ions really pair."], "caution": "Some of these results are doubtful; see the notes after them.", "structure": {"cell": {"a": 5.528, "b": 9.924, "c": 5.211, "beta": 108.72}, "sites": [["Li", "2a", 0, 0, 0], ["Li", "4g", 0, 0.3738, 0], ["Ca", "4h", 0, 0.1692, 0.5], ["Mo", "2d", 0, 0.5, 0.5], ["O", "4i", 0.2689, 0, 0.7342], ["O", "8j", 0.2134, 0.36, 0.7358]], "relaxed_in": "r²SCAN+U (U = 2.7 eV on Mo)", "starting_structure": "a calculated one from the Alexandria database"}, "values": {"electron_mass_mₑ": 20, "electron_masses_by_direction_mₑ": {"along b": 15, "at 4° from [101]": 16, "at 7° from [10−1]": 47}, "electron_density_of_states_mass_mₑ": 13, "effective_density_of_conduction_states_at_300_K_per_cm3": 1.1e+21, "distance_to_the_next_conduction_band_of_its_spin_eV": 0.03, "hole_mass_mₑ": 40, "hole_masses_by_direction_mₑ": {"at 3° from [101]": 23, "along b": 47, "along [10−1]": "over 50"}, "hole_density_of_states_mass_mₑ": 21, "effective_density_of_valence_states_at_300_K_per_cm3": 2.5e+21, "distance_to_the_next_valence_band_of_its_spin_eV": 1.84}, "ground_state": {"method": "r²SCAN+U", "program": "dft", "energy_above_hull_meV_per_atom": 61, "magnetic_order": "antiferromagnetic"}, "notes_on_the_results": {"notes": ["Holes: 22.7 mₑ at 3° from [101], 47.1 along b and 110 along [10−1], with a harmonic mean of 40.3. Their density-of-states mass, with all bands and valleys, is 21.5 mₑ. At the edge's own wavevector, the next band of its spin lies 2.17 eV lower. Among the states within 0.1 eV of the edge, that vertical distance falls to about 1.84 eV.", "The magnetic cell is twice as large as the crystal's primitive cell. That folds the bands, so the next band can be the same one, brought from another wavevector."], "on_the_method": {"known_error": "We have no test on magnets or on bands as narrow as its electrons' and holes', whose masses depend strongly on the functional and the U, and whose real carriers often hop as small polarons."}}, "run_times": {"this_property": ["r²SCAN+U single point with band energies, 5 runs (24 atoms, 144 k-points, spin-polarised): from 29 s (bands at 1 k-point) to 2.1 min (bands at 320 k-points) on 16 vCPUs (Intel Xeon), summing to 6.8 min.", "BoltzTraP2, band interpolation and Boltzmann transport (24 atoms, 8 bands, 266 irreducible k-points): 7 s on 4 vCPUs (AMD EPYC).", "Together these used 1.8 vCPU-hours."]}}